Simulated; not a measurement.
{"formula": "Zr2Ti2N3", "space_group": "C2/m", "property": "relaxed structure and formation energy", "method": {"name": "r²SCAN", "program": "dft", "known_error": "On compounds other than oxides and halides in our tests, it missed measured formation enthalpies by 0.06 eV per atom and volumes by 1.6% on average. Its competing phases and elements may have used any of our builds. Put on one zero, their energies agreed within 0.13 meV per atom in nine of ten, but about one magnetic run in fifty ended in another state."}, "notes": ["A learned potential took the relaxation's first steps, and DFT finished it. No distortion of lower symmetry was looked for, except any that an order of spins or orbitals brings, so the crystal may be unstable against one.", "The hull is built from a list of measured and predicted phases of these elements, in the same method. Most of those were relaxed by a learned potential and then loosely by DFT, which in a few left the potential's cell as it was.", "In our tests the cohesive energies of 22 transition metals missed by 0.4 eV per atom on average, and a compound carries its elements' errors in proportion.", "The states at the Fermi level are averaged over about 0.1 eV.", "A label such as N1 counts that element's sites, in the structure's order.", "The formation energy is relative to ω-Zr (lower in r²SCAN than its usual form), ω-Ti (lower in r²SCAN than its usual form) and N₂ molecules.", "Our list of phases has no other structure of this formula, so none was compared."], "structure": {"cell": {"a": 10.708, "b": 3.157, "c": 5.309, "beta": 106.19}, "sites": [["Zr", "4i", 0.3843, 0, 0.1552], ["Ti", "4i", 0.1437, 0, 0.3518], ["N", "2a", 0, 0, 0], ["N", "4i", 0.2485, 0, 0.7461]], "relaxed_in": "r²SCAN", "before_relaxation": {"source": "a calculated one from the Alexandria database", "space_group": "C2/m", "cell": {"a": 10.756, "b": 3.175, "c": 5.354, "beta": 106.13}, "sites": [["Zr", "4i", 0.3834, 0, 0.1509], ["Ti", "4i", 0.1443, 0, 0.3516], ["N", "2a", 0, 0, 0], ["N", "4i", 0.2487, 0, 0.7438]]}}, "values": {"formation_energy_eV_per_atom": -1.76, "energy_above_hull_meV_per_atom": 0, "cohesive_energy_eV_per_atom": 6.78, "band_gap_eV": 0.0, "states_at_fermi_level_per_eV_per_atom": 0.47, "unenhanced_sommerfeld_coefficient_mJ_per_K2_per_mol_of_atoms": 1.1, "density_g_per_cm3": 6.17, "volume_Å3_per_atom": 12.31, "magnetic_order": "none", "dimensions_of_bonding": 3, "is_polar": false, "nearest_neighbours_Å": {"Ti–N": 2.06, "Zr–N": 2.25}, "neighbours": {"Zr": "5 N (1 at 2.25, 2 at 2.28 and 2 at 2.30 Å), 7 Ti at 3.04 to 3.14 Å and 5 Zr (2 at 3.16, 2 at 3.29 and 1 at 3.34 Å)", "Ti": "4 N (1 at 2.06, 1 at 2.08 and 2 at 2.10 Å), 4 Ti (2 at 2.86 and 2 at 3.16 Å) and 7 Zr at 3.04 to 3.14 Å", "N1": "2 Ti at 2.06 Å (180° apart) and 4 Zr at 2.30 Å", "N2": "3 Ti (1 at 2.08 and 2 at 2.10 Å) and 3 Zr (1 at 2.25 and 2 at 2.28 Å)"}, "lowest_mixture_of_other_formulas": [{"formula": "Zr2TiN2", "space_group": "C2/m", "share_of_atoms": 0.571, "formation_energy_eV_per_atom": -1.637, "structure_is_from": "Alexandria"}, {"formula": "Ti6N5", "space_group": "C2/m", "share_of_atoms": 0.314, "formation_energy_eV_per_atom": -1.854, "structure_is_from": "Alexandria"}, {"formula": "ZrN", "space_group": "P6_3/mmc", "share_of_atoms": 0.114, "formation_energy_eV_per_atom": -1.953, "structure_is_from": "our own calculations"}], "energy_above_that_mixture_meV_per_atom": -19}, "notes_on_the_results": {"notes": ["Through its 5 N, Zr shares edges with 5 Zr and 3 Ti, and corners with 2 Zr (Zr–N–Zr 180°) and 7 Ti. Through its 4 N, Ti shares edges with 3 Zr and 2 Ti, and corners with 7 Zr and 3 Ti (Ti–N–Ti 97 to 180°).", "The ZrN in the mixture lies 16 meV per atom below a measured form, which is in space group Fm-3m (COD 1538058).", "The relaxed crystal is itself among the listed phases, one from Alexandria.", "No lower state came from starting with parallel or opposed spins."]}, "run_times": {"relaxation_and_ground_state": ["The learned potential PET-MAD, first guess at the structure, which DFT may not use (7 atoms): 16 s on 4 vCPUs (AMD EPYC).", "r²SCAN single point, 9 runs (7 atoms): from 8 s (432 k-points, light settings) to 31 s (432 k-points, spin-polarised, light settings) on 4 vCPUs, summing to 2.4 min.", "r²SCAN single point, 4 runs (14 atoms, spin-polarised, light settings): from 9 s (216 k-points) to 19 s (240 k-points) on 16 vCPUs (AMD EPYC), summing to 48 s.", "r²SCAN relaxation (7 atoms, 432 k-points, 6 steps): 8 s on 16 vCPUs (AMD EPYC).", "r²SCAN single point with band energies (7 atoms, 540 k-points, bands at 732 k-points): 9 s on 16 vCPUs (AMD EPYC).", "Together these used 28 vCPU-minutes."]}}